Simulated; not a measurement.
{"formula": "BaMg5Ag2", "space_group": "Immm", "property": "surface energy and work function", "of": {"face": "(0 1 1)", "termination": "half a plane of Ba, with Mg at 1.04 Å beneath it as cut"}, "method": {"name": "r²SCAN on a slab", "program": "dft", "known_error": "In our r²SCAN tests, work functions were 0.2 eV too low on average and up to 0.7 (37 faces of 16 crystals), and five elements' mean surface energies within 21% of measurement; compounds' are untested."}, "notes": ["The surface stress is rough: in our test on one face of a metal, it went from 0.8 to 1.9 N/m with the mesh and the thickness.", "The cut leaves half of one plane on each side, and a face that ends in a whole plane can have very different values.", "The cut breaks 22.7 Ba–Mg (3.88 to 4.21 Å), 6.5 Ba–Ag (3.53 Å), 6.5 Mg–Ag (2.84 Å) and 6.5 Mg–Mg (3.19 Å) bonds per nm², for the two new faces together.", "The slab is bare and stoichiometric. A learned potential (PET-OMat) chose its cut and starting positions, from which r²SCAN relaxed it. A reconstruction may have been missed, and no other thickness was tried."], "structure": {"cell": {"a": 4.48, "b": 8.414, "c": 10.876}, "sites": [["Ba", "2a", 0, 0, 0], ["Mg", "2d", 0.5, 0, 0.5], ["Mg", "8l", 0, 0.1846, 0.341], ["Ag", "4j", 0.5, 0, 0.2513]], "relaxed_in": "r²SCAN", "starting_structure": "a calculated one from the Alexandria database", "slab": {"atoms": 32, "thickness_A": 13.3, "surface_cell": {"a": 4.48, "b": 13.75, "gamma": 90.0}}}, "values": {"surface_energy_J_per_m2": 0.79, "work_function_eV": 2.69, "tensile_surface_stress_averaged_over_directions_N_per_m": 0.3, "outer_atoms_move_out_from_slab_middle_A": {"Ba": -0.23}}, "ground_state": {"method": "r²SCAN", "program": "dft", "energy_above_hull_meV_per_atom": 25, "magnetic_order": "none"}, "notes_on_the_results": {"notes": ["Another cut of this face gives 0.78 J/m², as the mean of its two sides."]}, "run_times": {"this_property": ["The learned potential PET-OMat, first guess at the structure, which DFT may not use (8 atoms): 9 s on 4 vCPUs (AMD EPYC).", "The learned potential PET-OMat, screening and relaxations of candidate slabs, 3 runs (at most 112 atoms): from 41 s (1 face) to 3.4 min (13 faces) on 16 vCPUs (AMD EPYC), summing to 4.8 min.", "r²SCAN relaxation in a fixed cell, 4 runs (cell with vacuum, 4 steps): from 29 s (16 atoms, 45 k-points) to 48 s (40 atoms, 20 k-points) on 16 vCPUs (AMD EPYC), summing to 2.4 min.", "r²SCAN single point, 8 runs: from 14 s (8 atoms, 1,127 k-points) to 69 s (16 atoms, 520 k-points) on 16 vCPUs (AMD EPYC), summing to 5.0 min.", "Together these used 3.3 vCPU-hours.", "These runs were for 4 cuts of its faces together."]}}